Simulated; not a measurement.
{"formula": "Sr4BiI5", "space_group": "C2/m", "property": "point defect", "of": {"defect": "Te on I's site", "site": ["I", "4i", 0.3322, 0, 0.1509]}, "method": {"name": "r²SCAN+rVV10 supercell at one k-point, searched from several starting structures in PBEsol, corrected for its size, and set against HSE06's band edges", "program": "VASP 6.6.1, with our DFT code for the band edges and the permittivity, and pydefect 0.10.1 for the correction", "known_error": "Twenty-four acceptors' levels were 0.26 eV from measured ones on average, and mostly too deep, and localised holes were up to 0.8 eV too deep; formation energies were 0.5 eV off for Schottky and Frenkel pairs, nearly all in halides, and a like calculation of neutral oxygen vacancies was 0.8 eV off."}, "notes": ["Only the nearest neighbours are listed, so longer bonds may be left out.", "The remaining notes are on the crystal's structure and ground state.", "Without spin–orbit coupling, the gap in r²SCAN+rVV10 of a compound of Pb, Bi or Po can be far wider than the real one, as it is in PbTe and Bi₂Te₃.", "With spin–orbit coupling a gap in r²SCAN+rVV10 is usually too narrow, so it needn't be nearer the real one than the gap without."], "values": {"host_band_gap_eV": 1.99, "stable_charges": [0, -1], "further_charges_may_be_stable": true, "transition_levels": [{"charges": "0/-1", "above_valence_band_eV": 0.47, "below_conduction_band_eV": 1.51, "kind": "hole localised at the defect"}], "formation_energy_with_fermi_level_at_valence_band_top_eV": {"0": 1.11, "-1": 1.58}, "formation_energy_with_fermi_level_in_mid_gap_eV": 0.59, "growth_for_these_energies": {"favours_the_defect": "most", "chemical_potentials_from_elements_at_0_K_eV": {"Te": -2.16, "I": -1.96}, "in_equilibrium_with": ["the phases into which the crystal would decompose, in its place", "solid Sr₃BiI₃ from Alexandria", "solid SrTe from the Materials Project", "solid SrBiI from Alexandria"]}, "unpaired_electrons": {"0": 1, "-1": 0}, "capture_of_a_carrier": {"charge_before": 0, "captures": "electron", "zero_phonon_line_eV": 1.51, "relaxation_energy_eV": 0.31, "mean_phonon_energy_meV": 14, "huang_rhys_factor": 22.5, "classical_barrier_to_nonradiative_capture_eV": 1.16, "emission_peak_if_radiative_eV": 1.2, "emission_width_at_300_K_eV": 0.3}}, "structure": {"cell": {"a": 20.584, "b": 4.78, "c": 9.294, "beta": 106.03}, "sites": [["Sr", "4i", 0.1651, 0, 0.1063], ["Sr", "4i", 0.4955, 0, 0.7559], ["Bi", "2a", 0, 0, 0], ["I", "2c", 0, 0, 0.5], ["I", "4i", 0.3322, 0, 0.1509], ["I", "4i", 0.3278, 0, 0.6485]], "relaxed_in": "r²SCAN+rVV10", "starting_structure": "a calculated one from the Open Quantum Materials Database"}, "ground_state": {"method": "r²SCAN+rVV10", "program": "our DFT code", "energy_above_hull_meV_per_atom": 7, "magnetic_order": "none"}, "repeats": [{"of": "the study of a defect", "report": ["With r²SCAN+rVV10, our DFT code recomputed the charge states that are stable or nearly so, on VASP's structures, with its own PAW files and elemental energies. The conditions of growth, the permittivity and HSE06's shift of the band edges weren't recomputed. Our DFT code's orbitals weren't examined, so VASP's runs decide which states count, and which of them move with a band edge. VASP's values are in brackets. Counting from the valence-band top, it has (0/−1) at 0.47 eV (0.47 eV). The defect's formation energy in mid-gap is 0.61 eV (0.59 eV), and its emission peaks at 1.19 eV (1.20 eV). The band is 0.31 eV wide (0.30 eV) at 300 K, but that keeps the phonons' energy from VASP's forces. The light is that of the transition that was picked from VASP's levels, and its relaxation is 0.32 eV (0.31 eV).", "VASP finds no donor level, and the states that our DFT code repeated give none."], "run_times": {"this_calculation": ["Our DFT code, r²SCAN+rVV10 single point, 3 runs (50 atoms, 1 k-point): from 51 s to 95 s (charged cell) on 4 vCPUs (Intel Xeon), summing to 3.5 min.", "pydefect, finite-size charge corrections, 2 runs: 3 s each on 4 vCPUs (Intel Xeon).", "Our DFT code, r²SCAN+rVV10 single point with band energies, 2 runs (10 atoms, 48 k-points): 32 s (bands at 4 k-points) and 41 s (bands at 15 k-points) on 4 vCPUs (Intel Xeon).", "Our DFT code, r²SCAN+rVV10 single point with band energies (10 atoms, 48 k-points, bands at 26 k-points): 10 s on 16 vCPUs (Intel Xeon).", "Together these used 22 vCPU-minutes."]}}], "notes_on_the_results": {"notes": ["Charges from +1 to −1 were calculated, in a supercell of 50 atoms whose images lie 12.5 Å apart. There, at one mean-value k-point, away from Γ, VASP relaxed ten defect structures with PBEsol, and then, with r²SCAN+rVV10, the best at each charge that the defect held. A relaxation stops, often at its first step in the second functional, once it is predicted to gain under 4 meV more in the first or 8 meV in the second, and that gain is counted. One that runs out of steps may have up to 50 meV left. The size correction (after Kumagai and Oba) uses a static permittivity of 6.2 to 8.0 by axis. Of three sites it is on the one that is lowest at a charge of −1, by 0.05 and 0.47 eV in PBEsol. Its other charges were started only there, and on another site its levels may differ.", "Aligned by the mean electrostatic potential, HSE06's valence-band top lies 0.19 eV below r²SCAN+rVV10's, and its conduction-band bottom 0.18 eV above r²SCAN+rVV10's, whose gap is 1.61 eV with the supercell's settings. These values leave out spin–orbit coupling, which narrows the ground state's gap by 0.28 eV. Unless it is said below, a deep level stays put while those edges move, so its depth changes by that edge's shift.", "At the level (0/−1) the hole is localised on a pair of Bi that were 4.77 Å apart. Its energy is taken from the orbital that it empties, in the distorted cell with that orbital filled, since r²SCAN would spread it out, and moves with the valence-band top from r²SCAN to HSE06. It isn't known whether the defect can turn positive, since no starting structure put a second hole into the first one's distortion.", "At a charge of −1, it has 4 Sr at 3.17 to 3.25 Å, where I had 4 Sr at 3.35 to 3.41 Å. At a charge of 0 the defect has the localised hole. It is shared by two Bi, which close from 4.77 to 4.57 Å and hold 38% and 24% of its orbital.", "These energies put the crystal 7 meV per atom above its competing phases of other formulas, which is within the functional's error, so it is taken as level with them, which narrows the chemical potentials' range or fixes them.", "At a charge of 0 the defect can capture an electron from the conduction-band bottom, which frees 1.51 eV. The atoms then move, by 5.2 amu^½ Å in mass-weighted distance, and give 0.31 eV to phonons, so the emission peaks at 1.20 eV. Of that relaxation, 0.14 eV is the correction for the cell's size, mostly for the ions' polarisation beyond it. The motion and its forces are only those within the cell. By the forces that set off that motion, the phonons' mean energy is 14 meV, and so the Huang–Rhys factor is 23. That makes the band 0.15 eV wide at half its height in the cold, and 0.30 eV at 300 K. The two states' parabolas cross 1.2 eV up, which is the classical barrier to capture without light. Any error in HSE06's gap passes into these energies. Stiff modes rule the phonons' mean energy, so the Huang–Rhys factor is a lower bound. In our tests in GaN, this method's emission peaks were 0.15 to 0.9 eV too low.", "I₂ is taken as no richer than at 1000 K and 1 bar, and all else is at 0 K. With the Fermi level less than 0.41 eV below the conduction-band bottom its energy is below zero, so it would form until it had pushed the Fermi level back."]}, "run_times": {"this_property": ["Our DFT code, r²SCAN single point, 2 runs (10 atoms): 7 s (24 k-points) and 32 s (96 k-points) on 4 vCPUs.", "Our DFT code, r²SCAN single point with band energies (10 atoms, 24 k-points, bands at 74 k-points): 14 s on 16 vCPUs (Intel Xeon).", "Our DFT code, r²SCAN single point with band energies, 2 runs (10 atoms): 13 s (48 k-points, bands at 4 k-points) and 30 s (24 k-points, bands at 37 k-points) on 4 vCPUs (Intel Xeon).", "Our DFT code, HSE06 single point with band energies (10 atoms, 30 k-points, bands at 2 k-points): 2.5 min on 16 vCPUs (Intel Xeon).", "Our DFT code, r²SCAN DFPT Γ-point phonons, permittivity and Born charges with their ground state (10 atoms, 36 k-points, further k-points of its own for the field's response): 2.2 min on 16 vCPUs (Intel Xeon).", "pydefect, finite-size charge corrections, 18 runs: 2 to 4 s each on 4 vCPUs, summing to 40 s.", "Its runs, timed or not, include those on the perfect crystal, and any on an element, but not those behind its hull of competing phases."]}}